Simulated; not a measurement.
{"formula": "Ca5Pt3", "space_group": "I4/mcm", "property": "relaxed structure and formation energy", "method": {"name": "r²SCAN", "program": "our DFT code", "known_error": "On alloys and other crystals with few anions or none in our tests, it missed measured formation enthalpies by 0.05 eV per atom and volumes by 1.5% on average. Its competing phases and elements may have used any of our builds. Put on one zero, their energies agreed within 0.13 meV per atom in nine of ten, but about one magnetic run in fifty ended in another state."}, "notes": ["A learned potential took the relaxation's first steps, and DFT finished it. No distortion of lower symmetry was looked for, except any that an order of spins or orbitals brings, so the crystal may be unstable against one.", "The values with spin–orbit coupling rest on a further run, with no atom moved. All the others leave it out. In our tests on six compounds, our DFT code and VASP differed by 0.01 eV per atom on average in the coupling's effect on the formation energy.", "The hull is built from a list of measured and predicted phases of these elements, in the same method. Most of those were relaxed by a learned potential and then loosely by DFT, which in a few left the potential's cell as it was.", "In our tests the cohesive energies of 22 transition metals missed by 0.4 eV per atom on average, and a compound carries its elements' errors in proportion.", "The states at the Fermi level are averaged over about 0.1 eV.", "A label such as Ca1 counts that element's sites, in the structure's order.", "A crystal with this formula and space group has been made, but this one began from another, predicted structure, and needn't have the same arrangement of atoms.", "The formation energy is relative to fcc Ca and fcc Pt."], "values": {"formation_energy_eV_per_atom": -0.869, "energy_above_hull_meV_per_atom": 7, "cohesive_energy_eV_per_atom": 4.3, "band_gap_eV": 0.0, "states_at_fermi_level_per_eV_per_atom": 0.4, "unenhanced_sommerfeld_coefficient_mJ_per_K2_per_mol_of_atoms": 0.94, "density_g_per_cm3": 6.46, "volume_Å3_per_atom": 25.23, "magnetic_order": "none", "formation_energy_with_spin_orbit_eV_per_atom": -0.827, "band_gap_with_spin_orbit_eV": 0.0, "states_at_fermi_level_with_spin_orbit_per_eV_per_atom": 0.44, "dimensions_of_bonding": 3, "is_polar": false, "nearest_neighbours_Å": {"Pt–Pt": 2.7, "Ca–Pt": 2.93}, "neighbours": {"Ca1": "6 Pt (4 at 2.98 and 2 at 3.53 Å) and 8 Ca at 3.44 Å", "Ca2": "5 Pt (1 at 2.93, 2 at 3.04 and 2 at 3.19 Å) and 4 Ca (2 at 3.44, 1 at 3.47 and 1 at 3.71 Å)", "Pt1": "10 Ca (8 at 3.19 and 2 at 3.53 Å)", "Pt2": "1 Pt at 2.70 Å and 8 Ca (2 at 2.93, 2 at 2.98 and 4 at 3.04 Å)"}, "lowest_mixture_of_other_formulas": [{"formula": "Ca3Pt2", "space_group": "R-3", "share_of_atoms": 0.75, "formation_energy_eV_per_atom": -0.911, "structure_is_from": "the Materials Project"}, {"formula": "Ca7Pt3", "space_group": "Pnma", "share_of_atoms": 0.25, "formation_energy_eV_per_atom": -0.769, "structure_is_by_analogy": true}], "energy_above_that_mixture_meV_per_atom": 7}, "structure": {"cell": {"a": 7.565, "c": 14.104}, "sites": [["Ca", "4c", 0, 0, 0], ["Ca", "16l", 0.1734, 0.6734, 0.1417], ["Pt", "4a", 0, 0, 0.25], ["Pt", "8h", 0.3738, 0.8738, 0]], "relaxed_in": "r²SCAN", "before_relaxation": {"source": "a guess, made by putting other elements into another crystal's structure, and relaxing or resizing it with learned potentials", "space_group": "I4/mcm", "cell": {"a": 7.562, "c": 14.012}, "sites": [["Ca", "4c", 0, 0, 0], ["Ca", "16l", 0.1725, 0.6725, 0.1425], ["Pt", "4a", 0, 0, 0.25], ["Pt", "8h", 0.3738, 0.8738, 0]]}}, "notes_on_the_results": {"notes": ["Another structure of this formula, one built by analogy with a form of Yb₅Pt₃, in space group P6_3/mcm, lies 14 meV per atom above the crystal.", "The relaxed crystal is itself among the listed phases, one built by analogy with a form of Ca₅Zn₃.", "No lower state came from starting with parallel spins."]}, "run_times": {"relaxation_and_ground_state": ["The learned potential PET-MAD, first guess at the structure, which DFT may not use (16 atoms): 14 s on 4 vCPUs (AMD EPYC).", "Our DFT code, r²SCAN single point, 5 runs (16 atoms): from 15 s (75 k-points, light settings) to 42 s (75 k-points, spin-polarised, light settings) on 4 vCPUs (Intel Xeon), summing to 2.5 min.", "Our DFT code, r²SCAN relaxation (16 atoms, 5×5×5 k-mesh, 5 steps): 13 s on 16 vCPUs (Intel Xeon).", "Our DFT code, r²SCAN single point with band energies (16 atoms, 147 k-points, bands at 70 k-points): 38 s on 16 vCPUs (Intel Xeon).", "Our DFT code, r²SCAN single point with density of states (16 atoms, 75 k-points, 600-point k-mesh for the density of states): 16 s on 16 vCPUs (Intel Xeon).", "Our DFT code, r²SCAN+SOC single point with density of states (16 atoms, 75 k-points, 600-point k-mesh for the density of states): 93 s on 16 vCPUs (Intel Xeon).", "Together these used 53 vCPU-minutes."]}}